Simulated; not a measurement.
{"formula": "Ba3PS", "space_group": "P2_1/m", "property": "band gap", "method": {"name": "HSE06, without phonons or spin–orbit coupling", "program": "dft", "known_error": "We have no test on such magnets, and in our tests on 44 magnetic insulators of 3d metals HSE06 missed the measured gap by 0.7 eV on average."}, "notes": ["Whether the gap is direct is judged in the zone of the magnetic cell, which is twice as large as the crystal's primitive cell and folds its bands.", "The remaining notes are on the crystal's structure and ground state.", "r²SCAN+rVV10 can choose the wrong magnetic order, or give one to a crystal that really has none."], "caution": "The crystal's structure or ground state is in some doubt; see the notes after the results.", "values": {"band_gap_eV": 0.78, "gap_type": "indirect, but nearly direct", "least_direct_gap_eV": 0.81}, "structure": {"cell": {"a": 7.764, "b": 4.53, "c": 11.824, "beta": 102.23}, "sites": [["Ba", "2e", 0.0162, 0.25, 0.3371], ["Ba", "2e", 0.2694, 0.25, 0.9914], ["Ba", "2e", 0.4566, 0.25, 0.6602], ["P", "2e", 0.6376, 0.25, 0.1706], ["S", "2e", 0.7655, 0.25, 0.517]], "relaxed_in": "r²SCAN+rVV10", "starting_structure": "a calculated one from the Alexandria database"}, "ground_state": {"method": "r²SCAN+rVV10", "program": "dft", "energy_above_hull_meV_per_atom": 84, "band_gap_eV": 0.55, "magnetic_order": "antiferromagnetic"}, "notes_on_the_results": {"notes": ["The remaining notes are on the crystal's structure and ground state.", "Each spin is spread over several atoms or lies between them. The spin density's absolute value adds up to 0.78 μB per formula unit, and the moments within atomic spheres, without their signs, to 0.05. The state that counts as parallel spins has a net moment of 0.99 μB per formula unit.", "In its magnetic order, a distortion strains the crystal by up to 0.2%, which is averaged out in the structure that is given."]}, "run_times": {"this_property": ["HSE06 single point with band energies (20 atoms, 12 k-points, bands at 10 k-points, spin-polarised): 2.8 min on 32 vCPUs (Intel Xeon)."]}}